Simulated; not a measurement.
{"formula": "Y6C3S2", "space_group": "C2/m", "property": "surface energy and work function", "of": {"face": "(0 0 1)", "terminations": ["2 S, with 3 Y at 1.85 Å beneath it as cut", "3 Y, with 3 C at 1.32 Å beneath it as cut"]}, "method": {"name": "r²SCAN on a slab", "program": "dft", "known_error": "In our r²SCAN tests on four faces of Fe and Ni, work functions were 0.25 to 1.0 eV too low, and Fe's mean surface energy matched measurement; other magnets' are untested."}, "notes": ["The slab was started in the crystal's magnetic order, and no other was tried at the face.", "The surface stress is rough: in our test on one face of a metal, it went from 0.8 to 1.9 N/m with the mesh and the thickness.", "The cut breaks 17.0 Y–S (2.80 to 2.81 Å) bonds per nm², for the two new faces together.", "The slab's two sides differ, so its energy and stress are their means, and any pair of numbers is in the order of the terminations.", "The slab is bare and stoichiometric. A learned potential (PET-OMat) chose its cut and starting positions, from which r²SCAN relaxed it, with its middle held. A reconstruction may have been missed, and no other thickness was tried."], "caution": "The crystal's structure or ground state is in some doubt; see the notes after the results.", "structure": {"cell": {"a": 6.389, "b": 11.059, "c": 6.7, "beta": 108.68}, "sites": [["Y", "4i", 0.2584, 0, 0.7946], ["Y", "8j", 0.2338, 0.1697, 0.2103], ["C", "2a", 0, 0, 0], ["C", "4g", 0, 0.3317, 0], ["S", "4h", 0, 0.1659, 0.5]], "relaxed_in": "r²SCAN", "starting_structure": "a calculated one from the Alexandria database", "slab": {"atoms": 22, "thickness_A": 12.7, "surface_cell": {"a": 6.39, "b": 6.39, "gamma": 120.0}}}, "values": {"mean_surface_energy_J_per_m2": 1.54, "work_function_eV": [6.64, 3.61], "mean_tensile_surface_stress_averaged_over_directions_N_per_m": -0.2, "outer_atoms_move_out_from_slab_middle_A": [{"S": -0.13}, {"Y": -0.02}]}, "ground_state": {"method": "r²SCAN", "program": "dft", "energy_above_hull_meV_per_atom": 0, "magnetic_order": "ferromagnetic", "kind_of_order_is_decided_in_this_method": false}, "notes_on_the_results": {"notes": ["Another cut of this face gives 1.11 J/m².", "The remaining notes are on the crystal's structure and ground state.", "The magnetic order is undecided, since no order with opposed spins was tried. DFT often gives a metal weak moments that the real one lacks, so this one's may not be real."]}, "run_times": {"this_property": ["The learned potential PET-OMat, first guess at the structure, which DFT may not use (11 atoms): 9 s on 4 vCPUs (AMD EPYC).", "The learned potential PET-OMat, screening and relaxations of candidate slabs, 3 runs (at most 96 atoms): from 31 s (1 face) to 4.5 min (17 faces) on 16 vCPUs (AMD EPYC), summing to 6.3 min.", "r²SCAN relaxation in a fixed cell, 4 runs (spin-polarised, cell with vacuum): from 45 s (22 atoms, 36 k-points, 4 steps) to 2.5 min (44 atoms, 20 k-points, 5 steps) on 16 vCPUs (AMD EPYC), summing to 5.9 min.", "r²SCAN single point, 8 runs: from 16 s (11 atoms, 891 k-points) to 3.2 min (44 atoms, 42 k-points, spin-polarised, cell with vacuum) on 16 vCPUs (AMD EPYC), summing to 9.6 min.", "Together these used 5.8 vCPU-hours.", "These runs were for 4 cuts of its faces together."]}}